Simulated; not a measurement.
{"formula": "CsTmSiS4", "space_group": "P2_12_12_1", "property": "second-order optical susceptibility", "method": {"name": "r²SCAN perturbation theory to third order, for the electrons at low frequency with the ions held, on the structure from r²SCAN+rVV10", "program": "Our DFT code, with our own scripts for the figures over directions", "known_error": "In our tests on 17 crystals with gaps over 1.5 eV in r²SCAN, a main entry was typically 15% from the one measured with infrared light and at worst 3 times it, in NaNO₂, and small entries were far rougher."}, "notes": ["The response has local fields but no excitons, and keeps r²SCAN's own gap, which is about 3.4 eV on its k-mesh, though a mesh can miss the band edges.", "d is half of χ⁽²⁾, in Voigt's notation with x, y and z along a, b and c. Symmetry, and Kleinman's at low frequency, gives the entries that aren't listed, and all change sign in the inverted crystal.", "A powder's d is Kurtz and Perry's root mean square over orientations, which ignores phase matching. The largest d is a size, without its sign.", "The tests that give the known error had no compound of Tm.", "The remaining notes are on the crystal's structure and ground state.", "Tm is calculated as trivalent, with its 4f electrons held in the core, so their moment and levels are left out. Its PAW file is pslibrary's, regenerated with an added f projector that was set by agreement with VASP.", "Tm's empty 4f level may really lie below the conduction band, and narrow the gap.", "The gap in r²SCAN+rVV10 is usually too narrow, unless a real 4f level lies inside it."], "values": {"powder_d_pm_per_V": 0.58, "largest_d_with_pump_and_harmonic_polarised_alike_pm_per_V": 0.79, "light_polarised_for_that_d": "at θ = 55° from z and φ = 45° from x", "d_pm_per_V": {"d14": -0.68}, "refractive_indices_for_light_polarised": {"along a": 2.158, "along b": 2.119, "along c": 1.953}, "miller_ratio_pm_per_V": 0.016}, "structure": {"cell": {"a": 6.25, "b": 6.625, "c": 17.516}, "sites": [["Cs", "4a", 0.0009, 0.0104, 0.0309], ["Tm", "4a", 0.2081, 0.5185, 0.7282], ["Si", "4a", 0.2099, 0.0211, 0.3321], ["S", "4a", 0.0578, 0.5158, 0.0958], ["S", "4a", 0.0632, 0.7458, 0.8523], ["S", "4a", 0.1011, 0.2454, 0.8431], ["S", "4a", 0.1039, 0.0787, 0.2194]], "relaxed_in": "r²SCAN+rVV10", "starting_structure": "a measured one from the Crystallography Open Database"}, "ground_state": {"method": "r²SCAN+rVV10", "program": "our DFT code", "energy_above_hull_meV_per_atom": 0, "magnetic_order_without_4f_moments": "none"}, "notes_on_the_results": {"notes": ["Miller's ratio is the powder's d over the cube of the mean linear susceptibility. The run bounds its own numerical error at 0.02 pm/V in an entry of d."]}, "run_times": {"this_property": ["Our DFT code, r²SCAN DFPT Raman tensors and χ⁽²⁾ with their ground state (28 atoms, 9 k-points, 72-point k-mesh for the field's response in a reduced basis): 37 min on 16 vCPUs (AMD EPYC)."]}}